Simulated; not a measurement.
{"formula": "LiI", "space_group": "Fm-3m", "property": "the optical frequencies, with the atoms that move in each", "method": {"name": "lattice dynamics at Γ, starting from the crystal as relaxed in r²SCAN+D3", "program": "our DFT code", "run_in": "r²SCAN+D3", "as_run": ["Our DFT code calculated the vibrations at Γ by perturbation theory in r²SCAN+D3, for the relaxed crystal."], "in_general": "The harmonic frequencies at the zone centre of the primitive cell are calculated in the ground state's own method and magnetic order, for a metal or an insulator. They leave out the longitudinal shift, anharmonicity and the rest of the zone, so they can't show that a crystal is stable. Against 15 or more crystals' measurements, r²SCAN's and HSE06's highest frequency was typically 2 or 3% off, more if soft. Our DFT code gives the force constants, or VASP the forces on displaced atoms, from which our own scripts take them. The scripts impose the crystal's symmetry and the acoustic sum rule, and find the modes."}, "notes": ["Our DFT code calculated the vibrations at Γ by perturbation theory in r²SCAN+D3, for the relaxed crystal."], "values": {"lowest_optical_vibration_at_Γ_in_cm⁻¹": 146, "highest_vibration_at_Γ_without_the_longitudinal_shift_in_cm⁻¹": 146}, "structure": {"cell": {"a": 5.95}, "sites": [["Li", "4a", 0, 0, 0], ["I", "4b", 0.5, 0.5, 0.5]], "relaxed_in": "r²SCAN+D3", "starting_structure": "a measured one from the Crystallography Open Database"}, "notes_on_the_results": {"notes": ["Optical vibrations at Γ in cm⁻¹: 146 (×3). Its kinetic energy is 95% Li. In a polar crystal these are the transverse frequencies.", "Each element's frequency in cm⁻¹, if one of its atoms moved in every primitive cell, all in step, with the other atoms held, as a root mean square over sites and directions: Li 142 and I 33. The root mean square of all the frequencies at Γ, with the three acoustic ones as zero, is 103 cm⁻¹."]}, "run_times": {"this_calculation": ["Our DFT code, r²SCAN+D3 DFPT Γ-point phonons with their ground state (2 atoms, 6×6×6 k-mesh): 4 s on 4 vCPUs (Intel Xeon)."]}}